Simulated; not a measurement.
{"formula": "Y2Pd4AlSi3", "space_group": "P-4m2", "property": "electric field gradients and quadrupole couplings", "method": {"name": "r²SCAN", "program": "our DFT code", "known_error": "In our tests on 74 crystals, 83 quadrupole couplings of various elements lay typically 10% from the measured ones, and within 25% four times in five, though small ones can be far off."}, "notes": ["The gradients are for atoms at rest. Vzz is the tensor's principal value of largest size. A coupling is the size of eQVzz/h, for the isotope's tabulated quadrupole moment Q (Stone, IAEA, INDC(NDS)-0833, 2021). A site's number counts its element's sites in the structure's order."], "caution": "Some of these results are doubtful; see the notes after them.", "values": {"sites": {"Y": {"Vzz_1e21_V_per_m2": 3.19, "asymmetry": 0.75}, "Pd1": {"Vzz_1e21_V_per_m2": 0.32, "asymmetry": 0.0, "isotope": "105Pd", "quadrupole_coupling_size_MHz": 5.11, "highest_NQR_line_MHz": 1.53}, "Pd2": {"Vzz_1e21_V_per_m2": 0.56, "asymmetry": 0.0, "isotope": "105Pd", "quadrupole_coupling_size_MHz": 9.0, "highest_NQR_line_MHz": 2.7}, "Pd3": {"Vzz_1e21_V_per_m2": -2.94, "asymmetry": 0.45, "isotope": "105Pd", "quadrupole_coupling_size_MHz": 46.9, "highest_NQR_line_MHz": 13.6}, "Al": {"Vzz_1e21_V_per_m2": -1.63, "asymmetry": 0.0, "Vzz_axis": "along c", "isotope": "27Al", "quadrupole_coupling_size_MHz": 5.77, "highest_NQR_line_MHz": 1.73}, "Si1": {"Vzz_1e21_V_per_m2": -1.07, "asymmetry": 0.0}, "Si2": {"Vzz_1e21_V_per_m2": -0.31, "asymmetry": 0.35}}}, "structure": {"cell": {"a": 4.126, "c": 10.177}, "sites": [["Y", "2g", 0, 0.5, 0.2477], ["Pd", "1a", 0, 0, 0], ["Pd", "1b", 0.5, 0.5, 0], ["Pd", "2g", 0, 0.5, 0.6351], ["Al", "1c", 0.5, 0.5, 0.5], ["Si", "1d", 0, 0, 0.5], ["Si", "2g", 0, 0.5, 0.8686]], "relaxed_in": "r²SCAN", "starting_structure": "a calculated one from the Alexandria database"}, "ground_state": {"method": "r²SCAN", "program": "our DFT code", "energy_above_hull_meV_per_atom": 32, "magnetic_order": "none"}, "notes_on_the_results": {"notes": ["By Löwdin's projections, Al's p orbital along the axis of Vzz holds 0.91 electrons, and the two across it 0.71 each on average. These counts move charge from anions to cations, so they compare only between sites with like neighbours, and to about 0.03 electron. In our tests an imbalance of under 0.2 electron followed the gradient poorly.", "The gradient at Pd1, Pd2 and Pd3 is what is left of large parts that cancel. In our repeats of gradients over 0.3 × 10²¹ V/m² that passed our other checks, our DFT code's and VASP's sizes differed by over a quarter at 3 of 36 sites of Pd and 12 of 55 of Pt.", "At Y, Pd1, Pd2, Pd3, Si1 and Si2, a coarser mesh of k-points may change the gradient by up to a quarter, or by 0.04 × 10²¹ V/m² where it is small."]}, "run_times": {"this_property": ["Our DFT code, r²SCAN single point with electric field gradients, 2 runs (10 atoms): 12 s (1,152 k-points) and 25 s (2,250 k-points) on 16 vCPUs (AMD EPYC).", "Our DFT code, r²SCAN single point (10 atoms, 486 k-points): 32 s on 4 vCPUs (AMD EPYC).", "Together these used 12 vCPU-minutes."]}}